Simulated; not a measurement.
{"formula": "YMoC2", "space_group": "Pnma", "property": "surface energy and work function", "of": {"face": "(1 0 0)", "termination": "C, with C at 0.69 Å and YMo at 1.42 Å beneath it as cut"}, "method": {"name": "r²SCAN on a slab", "program": "dft", "known_error": "In our r²SCAN tests, work functions were 0.2 eV too low on average and up to 0.7 (37 faces of 16 crystals), and five elements' mean surface energies within 21% of measurement; compounds' are untested."}, "notes": ["The surface stress is rough: in our test on one face of a metal, it went from 0.8 to 1.9 N/m with the mesh and the thickness.", "The cut isn't flat, but goes round some atoms.", "The cut breaks 27.4 Y–C (2.46 to 2.62 Å), 27.4 Y–Mo (3.21 to 3.39 Å) and 5.5 Mo–C (2.12 Å) bonds per nm², for the two new faces together.", "The slab is bare and stoichiometric. A learned potential (PET-OMat) chose its cut and starting positions, from which r²SCAN relaxed it. A reconstruction may have been missed, and no other thickness was tried."], "caution": "Some of these results are doubtful; see the notes after them.", "structure": {"cell": {"a": 5.704, "b": 3.394, "c": 10.758}, "sites": [["Y", "4c", 0.0873, 0.25, 0.1378], ["Mo", "4c", 0.4011, 0.25, 0.8897], ["C", "4c", 0.1573, 0.25, 0.7526], ["C", "4c", 0.221, 0.25, 0.4821]], "relaxed_in": "r²SCAN", "starting_structure": "a calculated one from the Materials Project", "slab": {"atoms": 32, "thickness_A": 11.4, "surface_cell": {"a": 3.39, "b": 10.76, "gamma": 90.0}}}, "values": {"surface_energy_J_per_m2": 2.12, "work_function_eV": 4.09, "tensile_surface_stress_averaged_over_directions_N_per_m": -3.7, "outer_atoms_move_out_from_slab_middle_A": {"C": -1.73}}, "ground_state": {"method": "r²SCAN", "program": "dft", "energy_above_hull_meV_per_atom": 29, "magnetic_order": "none"}, "notes_on_the_results": {"notes": ["Relaxing forms new C–C bonds of 1.34 Å.", "It moves C atoms by up to 1.8 Å, so the values are of a face that has rearranged, and may no longer end as it was cut."]}, "run_times": {"this_property": ["The learned potential PET-OMat, first guess at the structure, which DFT may not use (16 atoms): 11 s on 4 vCPUs (AMD EPYC).", "The learned potential PET-OMat, screening and relaxations of candidate slabs, 3 runs (at most 112 atoms): from 26 s (1 face) to 4.2 min (14 faces) on 16 vCPUs, summing to 5.8 min.", "r²SCAN relaxation in a fixed cell (48 atoms, 33 k-points, cell with vacuum, 7 steps): 4 s on one H100 GPU.", "r²SCAN relaxation in a fixed cell, 2 runs (cell with vacuum): 18 s (16 atoms, 77 k-points, 6 steps) and 85 s (32 atoms, 44 k-points, 8 steps) on 16 vCPUs (AMD EPYC).", "r²SCAN single point (48 atoms, 80 k-points, cell with vacuum): 4 s on one H100 GPU.", "r²SCAN single point, 2 runs (16 atoms): 44 s (1,120 k-points) and 2.0 min (1,040 k-points) on 4 vCPUs (Intel Xeon).", "r²SCAN single point, 3 runs: from 18 s (16 atoms, 160 k-points, cell with vacuum) to 59 s (32 atoms, 96 k-points, cell with vacuum) on 16 vCPUs, summing to 98 s.", "Together these used 2.6 vCPU-hours and 8 s of an H100.", "These runs were for 3 cuts of its faces together."]}}